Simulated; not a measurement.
{"formula": "TlInThCl6", "space_group": "P-31c", "property": "spin–orbit splittings at the band edges", "method": {"name": "r²SCAN with spin–orbit coupling", "program": "dft", "known_error": "In our tests on 11 semiconductors with no atom heavier than tellurium, r²SCAN's split-off energies were typically 5% under the measured ones (in Carrier and Wei, arXiv:cond-mat/0403409), while its gaps are usually too narrow, and its spin splittings have had only one test against measurement (Sakano et al., arXiv:1205.3005)."}, "notes": ["The bands, and so the gap, were made self-consistent with spin–orbit coupling, with no atom moved.", "The crystal has an inversion, which with time reversal keeps every level twofold, so no band's spins are split.", "The remaining notes are on the crystal's structure and ground state.", "Without spin–orbit coupling, the gap in r²SCAN+rVV10 of a halide of Tl or Pb is typically about 10% too narrow.", "With spin–orbit coupling a gap in r²SCAN+rVV10 is usually too narrow, so it needn't be nearer the real one than the gap without."], "values": {"r²SCAN_gap_without_the_coupling_eV": 3.73, "r²SCAN_gap_with_the_coupling_eV": 3.59, "valence_top_at": "Γ", "conduction_bottom_at": "Γ", "valence_spin_splitting_meV": 0, "valence_spin_splitting_coefficient_α_eV_Å": 0, "conduction_spin_splitting_meV": 0, "conduction_spin_splitting_coefficient_α_eV_Å": 0}, "structure": {"cell": {"a": 7.817, "c": 11.712}, "sites": [["Tl", "2b", 0, 0, 0], ["In", "2c", "1/3", "2/3", 0.25], ["Th", "2d", "2/3", "1/3", 0.25], ["Cl", "12i", 0.0441, 0.382, 0.6231]], "relaxed_in": "r²SCAN+rVV10", "starting_structure": "a calculated one from the Alexandria database"}, "ground_state": {"method": "r²SCAN+rVV10", "program": "dft", "energy_above_hull_meV_per_atom": 86, "magnetic_order": "none"}, "notes_on_the_results": {"notes": ["Without the coupling, neither edge is a threefold level that lies clear of the other bands, so no split-off energy is given."]}, "run_times": {"this_property": ["r²SCAN single point, 2 runs (18 atoms): 16 s (18 k-points) and 38 s (81 k-points) on 4 vCPUs (Intel Xeon).", "r²SCAN single point with band energies (18 atoms, 18 k-points, bands at 32 k-points): 13 s on 16 vCPUs (Intel Xeon).", "r²SCAN single point with band energies (18 atoms, 18 k-points, bands at 3 k-points): 25 s on 4 vCPUs (Intel Xeon).", "r²SCAN+SOC single point with band energies (18 atoms, 18 k-points, with a search for the band edges over many further k-points): 15 s on 16 vCPUs (AMD EPYC).", "Together these used 13 vCPU-minutes."]}}